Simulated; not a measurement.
{"formula": "Co3RhPt4", "space_group": "Pmma", "property": "relaxed structure and formation energy", "method": {"name": "r²SCAN", "program": "dft", "known_error": "On magnetic metals in our tests, it missed measured formation enthalpies by 0.08 eV per atom and volumes by 2% on average. Its competing phases and elements may have used any of our builds. Put on one zero, their energies agreed within 0.13 meV per atom in nine of ten, but about one magnetic run in fifty ended in another state."}, "notes": ["A learned potential took the relaxation's first steps, and DFT finished it. No distortion of lower symmetry was looked for, except any that an order of spins or orbitals brings, so the crystal may be unstable against one.", "The values with spin–orbit coupling rest on a further run, with no atom moved and the spins started along c. All the others leave it out.", "The hull is built from a list of measured and predicted phases of these elements, in the same method. Most of those were relaxed by a learned potential and then loosely by DFT, which in a few left the potential's cell as it was.", "In our tests the cohesive energies of 22 transition metals missed by 0.4 eV per atom on average, and a compound carries its elements' errors in proportion.", "The states at the Fermi level are averaged over about 0.1 eV.", "A label such as Co1 counts that element's sites, in the structure's order.", "The formation energy is relative to ferromagnetic fcc Co (lower in r²SCAN than its usual form), fcc Rh and fcc Pt.", "Our list of phases has no other structure of this formula, so none was compared.", "r²SCAN puts the magnetic metals Cr, Fe and Co too low in energy beside many of their compounds, so one that has been made can seem unstable, most of all where that element is among its competing phases. In our tests, the formation energies of CoSb, Co₂P, Zr₂Co, HfCo₂, FeGe, FeSi and Cr₃Si lay about 0.1 to 0.2 eV per atom above measured ones, but those of Pt's alloys with Cr or Fe (CrPt₃, FePt, FePt₃ and Fe₃Pt) lay about as far below.", "The magnetic orders were compared without spin–orbit coupling, which is strong on Rh, and can change which is lowest.", "r²SCAN can give a metal moments that are too large, or that the real one lacks, and can choose the wrong order."], "values": {"formation_energy_eV_per_atom": -0.1, "energy_above_hull_meV_per_atom": 26, "cohesive_energy_eV_per_atom": 5.39, "band_gap_eV": 0.0, "states_at_fermi_level_per_eV_per_atom": 0.8, "unenhanced_sommerfeld_coefficient_mJ_per_K2_per_mol_of_atoms": 1.89, "density_g_per_cm3": 15.98, "volume_Å3_per_atom": 13.77, "magnetic_order": "ferromagnetic", "kind_of_order_is_decided_in_this_method": true, "net_moment_μB_per_formula_unit": 8.61, "formation_energy_with_spin_orbit_eV_per_atom": -0.093, "band_gap_with_spin_orbit_eV": 0.0, "states_at_fermi_level_with_spin_orbit_per_eV_per_atom": 0.81, "dimensions_of_bonding": 3, "is_polar": false, "nearest_neighbours_Å": {"Pt–Pt": 2.64, "Co–Pt": 2.65, "Co–Rh": 2.66, "Co–Co": 2.67}, "neighbours": {"Co1": "2 Co at 2.67 Å, 8 Pt (4 at 2.68 and 4 at 2.69 Å) and 2 Rh at 2.68 Å [cuboctahedron]", "Co2": "8 Pt (2 at 2.66, 4 at 2.69 and 2 at 2.74 Å) and 4 Co (2 at 2.67 and 2 at 2.68 Å) [anticuboctahedron]", "Co3": "8 Pt (2 at 2.65, 4 at 2.71 and 2 at 2.75 Å), 2 Rh at 2.66 Å and 2 Co at 2.68 Å [anticuboctahedron]", "Rh": "4 Co (2 at 2.66 and 2 at 2.68 Å) and 8 Pt (4 at 2.68 and 4 at 2.71 Å) [cuboctahedron]", "Pt1": "4 Pt (1 at 2.64, 2 at 2.69 and 1 at 2.72 Å), 6 Co (4 at 2.69 and 2 at 2.71 Å) and 2 Rh at 2.71 Å [cuboctahedron]", "Pt2": "6 Co at 2.65 to 2.75 Å, 4 Pt (1 at 2.68 and 3 at 2.69 Å) and 2 Rh at 2.68 Å [anticuboctahedron]"}, "lowest_mixture_of_other_formulas": [{"formula": "CoPt2", "space_group": "I4/mmm", "share_of_atoms": 0.675, "formation_energy_eV_per_atom": -0.152, "structure_is_from": "Alexandria"}, {"formula": "Co3Pt", "space_group": "P6_3/mmc", "share_of_atoms": 0.2, "formation_energy_eV_per_atom": -0.117, "structure_is_from": "the Materials Project"}, {"formula": "Rh", "share_of_atoms": 0.125}], "energy_above_that_mixture_meV_per_atom": 26}, "structure": {"cell": {"a": 8.767, "b": 5.369, "c": 4.682}, "sites": [["Co", "2a", 0, 0, 0], ["Co", "2e", 0.25, 0, 0.3248], ["Co", "2f", 0.25, 0.5, 0.3234], ["Rh", "2b", 0, 0.5, 0], ["Pt", "4h", 0, 0.2463, 0.5], ["Pt", "4k", 0.25, 0.2497, 0.8349]], "relaxed_in": "r²SCAN", "before_relaxation": {"source": "a calculated one from the Alexandria database", "space_group": "Pmma", "cell": {"a": 8.818, "b": 5.415, "c": 4.68}, "sites": [["Co", "2a", 0, 0, 0], ["Co", "2e", 0.25, 0, 0.3285], ["Co", "2f", 0.25, 0.5, 0.332], ["Rh", "2b", 0, 0.5, 0], ["Pt", "4h", 0, 0.2459, 0.5], ["Pt", "4k", 0.25, 0.2482, 0.8407]]}}, "run_times": {"relaxation_and_ground_state": ["The learned potential PET-OMat, first guess at the structure, which DFT may not use (16 atoms): 9 s on 4 vCPUs (AMD EPYC).", "r²SCAN single point, 2 runs (16 atoms): 29 s (216 k-points, light settings) and 49 s (48 k-points, spin-polarised) on 4 vCPUs (Intel Xeon).", "r²SCAN single point, 41 runs (spin-polarised): from 12 s (16 atoms, 216 k-points, light settings) to 2.8 min (32 atoms, 108 k-points, light settings) on 16 vCPUs, summing to 57 min.", "r²SCAN relaxation, 3 runs (spin-polarised): from 38 s (16 atoms, 180 k-points, 5 steps) to 4.8 min (32 atoms, 96 k-points, 6 steps) on 16 vCPUs, summing to 8.0 min.", "r²SCAN single point with band energies (16 atoms, 432 k-points, bands at 195 k-points, spin-polarised): 1.8 min on 16 vCPUs (Intel Xeon).", "r²SCAN single point with density of states (16 atoms, 108 k-points, 864-point k-mesh for the density of states, spin-polarised): 52 s on 16 vCPUs (Intel Xeon).", "r²SCAN+SOC single point with density of states (16 atoms, 108 k-points, 864-point k-mesh for the density of states): 3.0 min on 16 vCPUs (Intel Xeon).", "Together these used 19 vCPU-hours."]}}